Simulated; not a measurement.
{"formula": "MgSnVF6", "space_group": "P-31c", "property": "Bader charges", "method": {"name": "r²SCAN+U (U = 1 eV on V), with Bader's analysis of the density", "program": "our DFT code", "known_error": "In our tests on over 100 crystals, our DFT code's and VASP's mean charges of an element differed by 0.01 e in the median, and by about 0.3 e at most, in perchlorates, where our DFT code's match a calculation with all the electrons."}, "notes": ["A Bader charge is not an oxidation state: in a salt it's usually smaller, and in an alloy it also counts how the atoms share the space.", "Our own script averages the atoms' charges, and gives any maximum of the density on a bond between two like atoms of a non-metal or metalloid to those atoms.", "The values leave out spin–orbit coupling.", "The remaining notes are on the crystal's structure and ground state.", "In our tests on five chlorides and bromides, the gap in r²SCAN with a U was up to 1.5 eV too narrow. We have tested no fluoride, whose gap may be several eV too narrow.", "r²SCAN+U can choose the wrong magnetic order, or give one to a crystal that really has none."], "caution": "The crystal's structure or ground state is in some doubt; see the notes after the results.", "structure": {"cell": {"a": 5.38, "c": 10.131}, "sites": [["Mg", "2c", "1/3", "2/3", 0.25], ["Sn", "2b", 0, 0, 0], ["V", "2d", "2/3", "1/3", 0.25], ["F", "12i", 0.0132, 0.3668, 0.1429]], "relaxed_in": "r²SCAN+U (U = 1 eV on V)", "starting_structure": "a calculated one from the Alexandria database"}, "values": {"mean_charges_e": {"Mg": 1.79, "Sn": 1.71, "V": 1.61, "F": -0.85}, "mean_basin_volumes_Å3": {"Mg": 4.5, "Sn": 20.1, "V": 10.6, "F": 15.3}}, "ground_state": {"method": "r²SCAN+U", "program": "our DFT code", "energy_above_hull_meV_per_atom": 86, "magnetic_order": "ferromagnetic", "kind_of_order_is_decided_in_this_method": false}, "notes_on_the_results": {"notes": ["The remaining notes are on the crystal's structure and ground state.", "The magnetic order is undecided, since the lowest states are too close to rank with confidence.", "The gap depends on the order: in r²SCAN+U and on the same k-points, another state, with opposed spins and no net moment, has a gap that is 0.13 eV wider."]}, "run_times": {"this_property": ["Our DFT code, r²SCAN+U single point with Bader charges (18 atoms, 196 k-points, spin-polarised): 20 s on 16 vCPUs (AMD EPYC)."]}}